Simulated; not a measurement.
{"formula": "C11H13CrNO5S", "space_group": "P-1", "property": "Bader charges", "method": {"name": "r²SCAN+rVV10, with Bader's analysis of the density", "program": "our DFT code", "known_error": "In our tests on over 100 crystals, our DFT code's and VASP's mean charges of an element differed by 0.01 e in the median, and by about 0.3 e at most, in perchlorates, where our DFT code's match a calculation with all the electrons."}, "notes": ["Sites are numbered by element in the order of the structure's list, and are given only where an element's atoms differ by 0.05 e or more.", "A Bader charge is not an oxidation state: in a salt it's usually smaller, and in an alloy it also counts how the atoms share the space.", "Our own script averages the atoms' charges, and gives any maximum of the density on a bond between two like atoms of a non-metal or metalloid to those atoms.", "The remaining notes are on the crystal's structure and ground state.", "In a crystal of molecules, the gap in r²SCAN+rVV10 was typically 35 to 45% narrower than by G₀W₀ in our tests."], "values": {"mean_charges_e": {"N": -1.29, "H": 0.1, "Cr": 1.25, "C": 0.44, "O": -1.23, "S": 0.06}, "charges_of_unlike_sites_e": {"H1": 0.06, "H2": 0.05, "H3": 0.11, "H4": 0.06, "H5": 0.05, "H6": 0.07, "H7": 0.48, "H8": 0.05, "H9": 0.04, "H10": 0.07, "H11": 0.06, "H12": 0.07, "H13": 0.07, "C1": 0.35, "C2": -0.15, "C3": 0.86, "C4": 0.84, "C5": 0.58, "C6": -0.04, "C7": 0.44, "C8": 0.9, "C9": 0.43, "C10": -0.15, "C11": 0.8, "O1": -1.25, "O2": -1.22, "O3": -1.25, "O4": -1.17, "O5": -1.25}, "mean_basin_volumes_Å3": {"N": 13.4, "H": 6.0, "Cr": 8.3, "C": 9.9, "O": 18.1, "S": 20.4}}, "structure": {"cell": {"a": 6.687, "b": 8.577, "c": 11.922, "alpha": 71.79, "beta": 86.13, "gamma": 82.76}, "sites": [["N", "2i", 0.1728, 0.3311, 0.3301], ["H", "2i", 0.0321, 0.5552, 0.5749], ["H", "2i", 0.0643, 0.4787, 0.7289], ["H", "2i", 0.073, 0.8012, 0.9074], ["H", "2i", 0.1382, 0.5769, 0.3338], ["H", "2i", 0.1514, 0.8335, 0.7568], ["H", "2i", 0.1522, 0.5477, 0.1181], ["H", "2i", 0.1741, 0.2274, 0.4002], ["H", "2i", 0.2129, 0.6364, 0.8649], ["H", "2i", 0.2041, 0.8451, 0.5676], ["H", "2i", 0.2717, 0.7499, 0.4545], ["H", "2i", 0.3615, 0.4479, 0.0579], ["H", "2i", 0.3984, 0.5611, 0.1548], ["H", "2i", 0.4636, 0.7983, 0.5306], ["Cr", "2i", 0.4282, 0.1342, 0.7704], ["C", "2i", 0.0473, 0.4773, 0.3398], ["C", "2i", 0.1912, 0.77, 0.8481], ["C", "2i", 0.2159, 0.1506, 0.6731], ["C", "2i", 0.2764, 0.2165, 0.8795], ["C", "2i", 0.2951, 0.3261, 0.2382], ["C", "2i", 0.3013, 0.479, 0.1362], ["C", "2i", 0.3122, 0.8362, 0.4969], ["C", "2i", 0.3236, 0.876, 0.1603], ["C", "2i", 0.4114, 0.0173, 0.3134], ["C", "2i", 0.4126, 0.1792, 0.2369], ["C", "2i", 0.4585, 0.3439, 0.6814], ["O", "2i", 0.0948, 0.1695, 0.6032], ["O", "2i", 0.1659, 0.8796, 0.1254], ["O", "2i", 0.1836, 0.2779, 0.9435], ["O", "2i", 0.3036, -0.0004, 0.4137], ["O", "2i", 0.4685, 0.483, 0.6293], ["S", "2i", 0.4196, 0.8384, 0.8813]], "relaxed_in": "r²SCAN+rVV10", "starting_structure": "a measured one from the Crystallography Open Database"}, "ground_state": {"method": "r²SCAN+rVV10", "program": "our DFT code", "energy_above_hull_meV_per_atom": 327, "magnetic_order": "none"}, "run_times": {"this_property": ["Our DFT code, r²SCAN+rVV10 single point with Bader charges (64 atoms, 72 k-points): 2.0 min on 16 vCPUs (Intel Xeon)."]}}